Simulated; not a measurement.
{"formula": "Ra2FeNpO6", "space_group": "I4/mmm", "property": "effective masses", "method": {"name": "r²SCAN+U without spin–orbit coupling or phonons, as the bare bands' conductivity masses, averaged over each edge's carriers at 300 K", "program": "The DFT code and BoltzTraP2 26.3.1", "known_error": "We have no test on magnets or on bands as narrow as its electrons', whose masses depend strongly on the functional and the U, and whose real carriers often hop as small polarons."}, "notes": ["A carrier's mass is the harmonic mean over directions.", "The distance to the next band is the least at one k-point, among the states within 0.1 eV of the edge.", "A density-of-states mass is that of one band with both spins which would hold as many carriers.", "The moments are held in their order, which a real crystal may have lost at 300 K. Another order, even of nearly the same energy, can halve or double a heavy mass.", "Values are capped at 50 mₑ. A heavier mass is only rough, and the interpolation's noise can make it far too light.", "These masses can depend strongly on the U, and with the same U two codes differed by a quarter in one of our tests. Real carriers in such a crystal may hop as small polarons, which are left out.", "In reality an actinide's 5f bands are much changed by spin–orbit coupling and by correlation, which are left out, so the figures for any edge that is made of them are only a rough guide.", "Coordinates of k are in the reciprocal axes of the conventional cell.", "The remaining notes are on the crystal's structure and ground state.", "Nearly all the compounds of Ra from which the hull is built are copies of like elements' compounds, so a missing competing phase is likelier than usual.", "A partly filled 5f shell has several states in r²SCAN, and a calculation can end in one that is up to 0.1 eV per atom above the lowest, with another gap and another ranking of the magnetic orders.", "The ground state's moments on neptunium are the spins alone, without the orbital moments that spin–orbit coupling brings. The real moments on neptunium, and their order, may be quite different, or they may vanish.", "r²SCAN puts the filled 5f levels of neptunium too high and the empty ones too low, so the real gap may be much wider than r²SCAN's, as it was by 1.5 to 2 eV in our tests of three dioxides.", "With spin–orbit coupling a gap in r²SCAN+U is usually too narrow, so it needn't be nearer the real one than the gap without.", "r²SCAN+U can choose the wrong magnetic order, or give one to a crystal that really has none.", "With a U, an order of the d orbitals can distort a crystal far more than it really does."], "caution": "Some of these results are doubtful; see the notes after them.", "values": {"electron_mass_mₑ": 6.7, "electron_masses_by_direction_mₑ": {"in the ab plane": 7.2, "along c": 5.8}, "electron_density_of_states_mass_mₑ": 6.2, "effective_density_of_conduction_states_at_300_K_per_cm3": 3.8e+20, "conduction_bottom_at": "zone-boundary point k = (0, 0, 1)", "distance_to_the_next_conduction_band_of_its_spin_eV": 0.0, "distance_to_the_conduction_bottom_of_the_other_spin_eV": 0.14, "hole_mass_mₑ": 2.7, "hole_masses_by_direction_mₑ": {"in the ab plane": 1.8, "along c": "over 50"}, "hole_density_of_states_mass_mₑ": 4.2, "effective_density_of_valence_states_at_300_K_per_cm3": 2.2e+20, "valence_top_at": "zone-boundary point k = (0.5, 0.5, 0)", "distance_to_the_next_valence_band_of_its_spin_eV": 1.47, "distance_to_the_valence_top_of_the_other_spin_eV": 0.82}, "structure": {"cell": {"a": 6.073, "c": 8.334}, "sites": [["Ra", "4d", 0, 0.5, 0.25], ["Fe", "2a", 0, 0, 0], ["Np", "2b", 0, 0, 0.5], ["O", "4e", 0, 0, 0.2448], ["O", "8h", 0.2607, 0.2607, 0]], "relaxed_in": "r²SCAN+U (U = 2.5 eV on Fe)", "starting_structure": "a guess, made by putting other elements into another crystal's structure, with its cell estimated from like compounds, by learned potentials and a fit to DFT's volumes"}, "ground_state": {"method": "r²SCAN+U", "program": "dft", "energy_above_hull_meV_per_atom": 0, "magnetic_order": "ferromagnetic"}, "notes_on_the_results": {"notes": ["Two bands of one spin meet at the conduction bottom, to within 5 meV.", "Holes, whose edge lies at the zone-boundary point k = (0.5, 0.5, 0): 1.82 mₑ in the ab plane and 10000 along c, with a harmonic mean of 2.73. Their density-of-states mass, that of one band with both spins which would hold as many carriers as all their valleys do, is 4.22 mₑ. At the edge's own wavevector, the next band of its spin lies 1.63 eV lower. Among the states within 0.1 eV of the edge, that vertical distance falls to about 1.47 eV. The other spin's edge lies about 0.82 eV lower.", "HSE06 puts the conduction bottom at zone-boundary point k = (0.5, 0, 0.5), so the electrons' masses may differ from these.", "The remaining notes are on the crystal's structure and ground state.", "The crystal's relaxation began in space group Fm-3m with 10 atoms in the primitive cell, and didn't keep that symmetry."]}, "run_times": {"this_property": ["r²SCAN+U single point with band energies, 5 runs (10 atoms, 7×7×7 k-mesh, spin-polarised): from 17 s (bands at 40 k-points) to 66 s (bands at 320 k-points) on 16 vCPUs, summing to 3.0 min.", "BoltzTraP2, band interpolation and Boltzmann transport (10 atoms, 8 bands, 369 irreducible k-points): 10 s on 4 vCPUs (AMD EPYC).", "Together these used 49 vCPU-minutes."]}}